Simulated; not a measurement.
{"formula": "HfAgIn2", "space_group": "P4/mmm", "property": "relaxed structure and formation energy", "method": {"name": "r²SCAN", "program": "dft", "known_error": "On alloys and other crystals with few anions or none in our tests, it missed measured formation enthalpies by 0.05 eV per atom and volumes by 1.5% on average. Its competing phases and elements may have used any of our builds. Put on one zero, their energies agreed within 0.13 meV per atom in nine of ten, but about one magnetic run in fifty ended in another state."}, "notes": ["A learned potential took the relaxation's first steps, and DFT finished it. No distortion of lower symmetry was looked for, except any that an order of spins or orbitals brings, so the crystal may be unstable against one.", "The values with spin–orbit coupling rest on a further run, with no atom moved. All the others leave it out.", "The hull is built from a list of measured and predicted phases of these elements, in the same method. Most of those were relaxed by a learned potential and then loosely by DFT, which in a few left the potential's cell as it was.", "In our tests the cohesive energies of 22 transition metals missed by 0.4 eV per atom on average, and a compound carries its elements' errors in proportion.", "The states at the Fermi level are averaged over about 0.1 eV.", "The formation energy is relative to hcp Hf, fcc Ag and tetragonal In.", "Our list of phases has no other structure of this formula, so none was compared."], "structure": {"cell": {"a": 4.404, "c": 4.214}, "sites": [["Hf", "1a", 0, 0, 0], ["Ag", "1c", 0.5, 0.5, 0], ["In", "2e", 0, 0.5, 0.5]], "relaxed_in": "r²SCAN", "before_relaxation": {"source": "a calculated one from the Alexandria database", "space_group": "P4/mmm", "cell": {"a": 4.431, "c": 4.253}, "sites": [["Hf", "1a", 0, 0, 0], ["Ag", "1c", 0.5, 0.5, 0], ["In", "2e", 0, 0.5, 0.5]]}}, "values": {"formation_energy_eV_per_atom": -0.178, "energy_above_hull_meV_per_atom": 12, "cohesive_energy_eV_per_atom": 3.69, "band_gap_eV": 0.0, "states_at_fermi_level_per_eV_per_atom": 0.32, "unenhanced_sommerfeld_coefficient_mJ_per_K2_per_mol_of_atoms": 0.76, "density_g_per_cm3": 10.48, "volume_Å3_per_atom": 20.44, "magnetic_order": "none", "formation_energy_with_spin_orbit_eV_per_atom": -0.179, "band_gap_with_spin_orbit_eV": 0.0, "states_at_fermi_level_with_spin_orbit_per_eV_per_atom": 0.32, "dimensions_of_bonding": 3, "is_polar": false, "nearest_neighbours_Å": {"Ag–In": 3.05, "Hf–In": 3.05}, "neighbours": {"Hf": "8 In at 3.05 Å and 4 Ag at 3.11 Å [cuboctahedron]", "Ag": "8 In at 3.05 Å and 4 Hf at 3.11 Å [cuboctahedron]", "In": "4 Hf at 3.05 Å, 4 Ag at 3.05 Å and 4 In at 3.11 Å [cuboctahedron]"}, "lowest_mixture_of_other_formulas": [{"formula": "Hf2In5", "space_group": "P4/mbm", "share_of_atoms": 0.5, "formation_energy_eV_per_atom": -0.251, "structure_is_from": "the Materials Project"}, {"formula": "Ag7In", "space_group": "Fm-3m", "share_of_atoms": 0.286, "formation_energy_eV_per_atom": -0.032, "structure_is_from": "Alexandria"}, {"formula": "HfIn", "space_group": "P4/mmm", "share_of_atoms": 0.214, "formation_energy_eV_per_atom": -0.257, "structure_is_by_analogy": true}], "energy_above_that_mixture_meV_per_atom": 12}, "notes_on_the_results": {"notes": ["The relaxed crystal is itself among the listed phases, one from Alexandria.", "No lower state came from starting with parallel or opposed spins."]}, "run_times": {"relaxation_and_ground_state": ["The learned potential PET-MAD, first guess at the structure, which DFT may not use (4 atoms): 10 s on 4 vCPUs (AMD EPYC).", "r²SCAN single point, 10 runs: from 7 s (4 atoms, 384 k-points, light settings) to 17 s (8 atoms, 192 k-points, spin-polarised, light settings) on 4 vCPUs (AMD EPYC), summing to 2.0 min.", "r²SCAN relaxation (4 atoms, 432 k-points, 5 steps): 13 s on 4 vCPUs (AMD EPYC).", "r²SCAN relaxation (4 atoms, 2,592 k-points, 5 steps): 11 s on 16 vCPUs (AMD EPYC).", "r²SCAN single point with band energies (4 atoms, 588 k-points, bands at 249 k-points): 13 s on 4 vCPUs (AMD EPYC).", "r²SCAN single point with density of states (4 atoms, 2,000 k-points): 24 s on 4 vCPUs (AMD EPYC).", "r²SCAN+SOC single point with density of states (4 atoms, 2,000 k-points): 19 s on 16 vCPUs (AMD EPYC).", "Together these used 20 vCPU-minutes."]}}